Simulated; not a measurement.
{"formula": "Sr3Si2B6O16", "space_group": "P-1", "property": "Seebeck coefficient against doping and temperature", "of": {"carriers": "electrons"}, "method": {"name": "Boltzmann equation at a constant relaxation time, on HSE06's bands with spin–orbit coupling, as our own script fitted them to its levels and r²SCAN's", "program": "The DFT code and BoltzTraP2 26.3.1", "known_error": "In our only tests with gaps over 1 eV in r²SCAN, on three oxides and TiCoSb, whose gaps reach 2.2 eV, it fell short of all 14 measured coefficients, typically by a third."}, "notes": ["BoltzTraP2 interpolated the bands from 153 k-points that symmetry leaves distinct, and misses further points near the edges by about 1 meV.", "Each mass is that of one parabolic band with as many electrons and the same conductivity or Seebeck coefficient.", "The values without an axis are for grains of all orientations side by side. In so low a symmetry the axes are the conductivity's principal ones, which are found anew at each doping and temperature.", "While one sign of carrier conducts, the coefficient depends on how the relaxation time changes with energy, and not on its length. The second set of values has scattering in proportion to the density of states, which in doped crystals missed measurements by more, nearly always falling short, and sometimes had the wrong sign.", "The highest power factor is sought among the dopings of 10¹⁷ to 10²¹ per cm³ that give the coefficient the carriers' own sign, and leave the Fermi level within 0.5 eV of the gap.", "Doping only moves the Fermi level in the static crystal's bands, which is crude at 10²¹ per cm³. Phonon drag and polarons are left out, and whether the crystal can be so doped or so heated isn't calculated.", "The remaining notes are on the crystal's structure and ground state.", "The gap in r²SCAN is typically 20 to 30% too narrow, by our tests."], "structure": {"cell": {"a": 4.943, "b": 7.312, "c": 8.329, "alpha": 76.55, "beta": 77.62, "gamma": 89.26}, "sites": [["Sr", "1a", 0, 0, 0], ["Sr", "2i", 0.0981, 0.5931, 0.7495], ["Si", "2i", 0.2894, 0.1855, 0.5538], ["B", "2i", 0.2775, 0.7434, 0.3068], ["B", "2i", 0.4667, 0.0867, 0.246], ["B", "2i", 0.4659, 0.3121, 0.9624], ["O", "2i", 0.0243, 0.3008, 0.6222], ["O", "2i", 0.1903, 0.3229, 0.9865], ["O", "2i", 0.2757, 0.1775, 0.363], ["O", "2i", 0.2866, 0.9794, 0.6822], ["O", "2i", 0.3332, 0.9352, 0.2039], ["O", "2i", 0.3628, 0.6109, 0.1963], ["O", "2i", 0.403, 0.7723, 0.909], ["O", "2i", 0.4226, 0.7069, 0.4483]], "relaxed_in": "r²SCAN", "starting_structure": "a guess, made by putting other elements into another crystal's structure, and relaxing or resizing it with learned potentials"}, "values": {"net_doping_per_cm3": [1e+18, 1e+19, 1e+20, 1e+21], "seebeck_coefficient_microvolt_per_K": {"300 K": [-408, -217, -73, -32], "600 K": [-500, -305, -130, -57], "900 K": [-559, -362, -180, -80]}, "seebeck_coefficient_with_scattering_by_density_of_states_microvolt_per_K": {"300 K": [-357, -172, -48, 92], "600 K": [-448, -255, -88, 63], "900 K": [-501, -304, -122, 36]}, "seebeck_coefficient_by_axis_microvolt_per_K": {"best conducting": {"300 K": [-408, -218, -76, -65], "600 K": [-503, -307, -132, -99], "900 K": [-558, -362, -178, -119]}, "second": {"300 K": [-408, -217, -71, -4], "600 K": [-500, -304, -131, -23], "900 K": [-568, -371, -193, -49]}, "third": {"300 K": [-408, -217, -71, -4], "600 K": [-498, -302, -125, -17], "900 K": [-550, -353, -167, -39]}}, "conductivity_over_relaxation_time_1e18_per_ohm_m_s": {"300 K": [0.053, 0.53, 5.0, 26], "600 K": [0.051, 0.51, 4.9, 25], "900 K": [0.046, 0.46, 4.3, 23]}, "conductivity_over_relaxation_time_by_axis_1e18_per_ohm_m_s": {"best conducting": {"300 K": [0.058, 0.58, 5.6, 36], "600 K": [0.057, 0.56, 5.5, 34], "900 K": [0.052, 0.51, 4.8, 31]}, "second": {"300 K": [0.052, 0.52, 4.9, 25], "600 K": [0.05, 0.5, 4.7, 23], "900 K": [0.046, 0.46, 4.3, 21]}, "third": {"300 K": [0.049, 0.49, 4.6, 18], "600 K": [0.047, 0.46, 4.4, 17], "900 K": [0.041, 0.41, 3.8, 15]}}, "fermi_level_above_the_conduction_band_bottom_eV": {"300 K": [-0.06, 0.01, 0.14, 0.47], "600 K": [-0.17, -0.05, 0.12, 0.44], "900 K": [-0.31, -0.13, 0.09, 0.4]}, "conductivity_mass_in_electron_masses": {"300 K": [0.53, 0.53, 0.56, 1.1], "600 K": [0.55, 0.55, 0.58, 1.1], "900 K": [0.61, 0.61, 0.66, 1.3]}, "seebeck_mass_in_electron_masses": {"300 K": [0.51, 0.52, 0.54, 1.1], "600 K": [0.53, 0.53, 0.54, 0.96], "900 K": [0.55, 0.56, 0.58, 0.92]}, "highest_power_factor_over_relaxation_time_1e10_W_per_m_K2_s": {"300 K": 3.0, "600 K": 8.2, "900 K": 14}, "doping_at_that_power_factor_per_cm3": {"300 K": 4e+19, "600 K": 9e+19, "900 K": 2e+20}, "seebeck_coefficient_at_that_power_factor_microvolt_per_K": {"300 K": -127, "600 K": -137, "900 K": -138}, "gap_of_these_bands_eV": 7.66}, "ground_state": {"method": "r²SCAN", "program": "dft", "energy_above_hull_meV_per_atom": 0, "magnetic_order": "none"}, "notes_on_the_results": {"notes": ["The bands are r²SCAN's, corrected by a fit to HSE06's own levels at 40 k-points. Near the edges the fit misses a point that is left out of it by about 2 meV, on average.", "The bands have a gap of 7.66 eV, against a gap of 6.52 eV in r²SCAN with spin–orbit coupling.", "Within 0.3 eV of their bottom, the conduction bands have minima at Γ (one valley)."]}, "run_times": {"this_property": ["r²SCAN+SOC single point with band energies, 5 runs (27 atoms, 40 k-points): from 19 s (bands at 9 k-points) to 73 s (bands at 90 k-points) on 16 vCPUs (AMD EPYC), summing to 3.3 min.", "Gaussian-process model of a hybrid's correction to the bands, 3 runs: 1 s each on 4 vCPUs (Intel Xeon), summing to 3 s.", "HSE06+SOC single point with band energies, 3 runs (27 atoms, 18 k-points, light settings): from 67 s (bands at 9 k-points) to 73 s (bands at 12 k-points) on 32 vCPUs (AMD EPYC), summing to 3.5 min.", "BoltzTraP2, band interpolation and Boltzmann transport (27 atoms, 14 bands, 153 irreducible k-points): 7 s on 4 vCPUs (Intel Xeon).", "BoltzTraP2, band interpolation and search for valleys (27 atoms, 14 bands, 153 irreducible k-points): 3 s on 4 vCPUs (Intel Xeon).", "Together these used 2.7 vCPU-hours."]}}